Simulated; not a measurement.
{"material": "an amorphous solid of 26.0% H, 37.7% N, 36.4% Si by atoms, at 2.3 g/cm³", "nominal_atomic_percent": {"H": 25.97, "N": 37.66, "Si": 36.36}, "how_its_cells_were_made": "Learned potentials (NEPs) cooled 6 melts of about 121 atoms (starting temperature 3800 to 4000 K) at 8.3 to 8.8 K/ps, at the stated density. Of several coolings of each, the amorphous one of lowest energy was annealed by the learned potential PET-MAD. The amorphous ones were 6 from the NEP fitted to PBEsol. VASP, in r²SCAN+rVV10 without spin, then relaxed each glass's atoms at 0 K. Springs hindered gas molecules from forming while it was hot. The density is an input. So fast a quench leaves far more dangling bonds than a real film has, and the composition may really crystallise or unmix.", "cell": "Number 4 of 6. One cell's values scatter about the glass's.", "atoms_in_the_cell": {"H": 32, "N": 46, "Si": 44}, "structure": {"method": "A learned potential's quench, last relaxed in r²SCAN+rVV10 by our DFT code.", "cubic_cell_side_angstrom": 11.135, "positions_angstrom": {"H": [[3.64, 4.77, 8.75], [6.18, 0.22, 4.37], [8.2, 3.76, 7.23], [7.98, 10.62, 6.6], [4.75, 1.51, 0.53], [6.47, 3.12, 3.73], [0.35, 8.27, 7.52], [1.74, 2.74, 8.03], [10.63, 10.11, 6.29], [6.43, 4.59, 5.47], [4.1, 8.84, 7.03], [4.45, 0.18, 7.36], [8.59, 4.93, 9.1], [6.06, 8.61, 6.33], [7.92, 11.04, 11.09], [3.36, 4.22, 5.99], [8.33, 8.54, 5.94], [5.99, 4.19, 7.83], [9.96, 10.6, 4.04], [4.57, 0.24, 10.09], [5.56, 7.56, 4.29], [8.25, 2.72, 2.78], [5.89, 10.19, 10.94], [4.31, 2.6, 8.59], [2.38, 1.95, 5.87], [7.36, 9.49, 8.79], [7.09, 1.24, 7.99], [0.03, 7.59, 9.37], [8.43, 1.22, 4.63], [2.92, 8.12, 8.2], [7.64, 10.5, 2.19], [7.02, 1.53, 0.16]], "N": [[8.79, 3.41, 0.43], [4.54, 4.39, 2.77], [9.66, 6.58, 7.31], [3.09, 3.32, 10.8], [1.81, 5.98, 7.25], [5.31, 8.01, 8.96], [2.87, 6.29, 4.42], [3.6, 9.15, 0.09], [3.76, 7.09, 1.76], [0.44, 7.36, 2.95], [1.88, 2.99, 3.42], [9.64, 9.02, 11.07], [2.96, 6.8, 10.07], [1.38, 8.61, 5.13], [7.15, 6.54, 7.25], [7.51, 5.12, 2.27], [3.8, 10.25, 5.01], [9.62, 1.59, 7.04], [4.66, 6.25, 6.7], [0.46, 3.1, 0.82], [5.97, 3.75, 10.31], [0.99, 7.85, 0.63], [10.45, 4.7, 2.67], [10.57, 1.81, 3.13], [9.31, 11.1, 8.93], [0.1, 5.93, 5.15], [9.43, 3.65, 4.96], [8.56, 6.39, 4.46], [6.41, 9.35, 0.07], [1.38, 0.17, 4.23], [2.53, 9.22, 2.74], [10.83, 4.14, 7.26], [1.96, 10.31, 7.2], [0.25, 10.3, 1.92], [0.78, 10.1, 10.12], [7.89, 7.24, 9.99], [9.71, 6.27, 0.85], [7.65, 7.87, 1.88], [2.35, 0.58, 0.4], [5.72, 6.73, 3.71], [10.68, 2.49, 9.42], [10.3, 0.77, 0.23], [1.15, 4.75, 9.61], [1.61, 5.45, 1.11], [5.19, 9.78, 2.54], [3.92, 1.45, 3.69]], "Si": [[3.63, 10.25, 6.76], [8.5, 7.08, 6.08], [8.4, 6.29, 8.6], [2.3, 9.83, 4.29], [0.59, 3.51, 8.57], [9.25, 10.71, 10.61], [1.24, 7.03, 4.42], [2.52, 6.83, 0.56], [4.83, 11.05, 3.84], [6.96, 3.01, 0.31], [2.32, 1.59, 4.44], [2.37, 5.73, 8.89], [0.15, 6.27, 1.63], [3.15, 5.7, 6.06], [0.72, 11.13, 0.43], [6.74, 9.4, 1.76], [9.1, 2.31, 3.9], [7.35, 6.62, 3.1], [6.73, 8.53, 9.73], [10.6, 1.03, 8.43], [5.49, 7.65, 7.31], [10.22, 2.45, 11.08], [0.08, 8.6, 10.45], [1.0, 8.78, 2.11], [0.72, 9.32, 6.57], [9.48, 3.25, 6.66], [3.34, 1.93, 0.72], [8.33, 0.52, 7.6], [9.01, 4.78, 1.45], [0.38, 3.14, 2.56], [0.06, 5.75, 6.85], [3.9, 8.87, 1.76], [6.05, 5.19, 6.76], [4.47, 3.47, 9.77], [3.28, 10.63, 10.26], [6.26, 3.85, 2.45], [1.61, 4.12, 0.02], [11.04, 0.15, 3.32], [9.88, 5.2, 4.32], [8.69, 7.62, 0.41], [3.64, 8.39, 9.53], [3.52, 2.93, 2.74], [1.58, 11.11, 8.72], [4.16, 6.09, 3.15]]}}, "density": {"method": "It's an input.", "g_per_cm3": 2.3}, "pressure": {"method": "The static pressure at that density, in r²SCAN+rVV10 by our DFT code.", "known_error": "It was within 1.5 GPa of VASP's in 19 films. It depends on the quench, and isn't a prediction of a deposited film's stress.", "gpa": -2.7}, "thermal_conductivity": {"method": "Calculated by the harmonic theory of Allen and Feldman, in r²SCAN+rVV10 without spin, by our plane-wave PAW DFT code. That relaxed the cell's atoms again at its volume, to 0.003 eV/Å, and found its force constants by perturbation theory, at 500 eV and the k-point (¼, ¼, ¼). They were interpolated to 4×4×4 wavevectors, with the long-ranged forces of the Born charges. A mode's diffusivity sums its couplings to the others by the heat flux, and we gave that sum's delta function a Gaussian's standard deviation of 1.8 meV, which is four spacings of the lower half of the modes. The modes have Bose–Einstein statistics, and the structure is frozen at every temperature. Anharmonicity, the long free paths of sound waves, any electrons' heat and a film's interfaces are left out.", "known_error": "It failed its check, and can read far too low. For 17 films of silicon nitride, silicon and carbon at room temperature, it gave a median 0.7 of the measured value, and 0.4 to 1.0 for eight in ten. It told them apart no better than one constant does. Hydrogenated silicon came out at a third of the measured value, and a bulk diamond-like carbon at under a tenth. Three carbon films read 0.8 to 1.5 at room temperature, and 0.4 to 0.9 at 100 K.", "at_300_k_w_per_m_k": 0.825, "along_x_y_and_z_at_300_k_w_per_m_k": [0.799, 0.84, 0.837], "by_temperature_w_per_m_k": {"100 K": 0.334, "150 K": 0.506, "200 K": 0.64, "250 K": 0.744, "300 K": 0.825, "400 K": 0.938, "500 K": 1.01, "600 K": 1.05}}, "dielectric_response": {"method": "Perturbation theory in r²SCAN+rVV10 by our DFT code, on a shifted 2×2×2 mesh, with the ions' part from the harmonic modes at Γ. One soft mode can dominate that part in a cell.", "known_error": "These weren't checked against measurements, and defect levels in a quenched cell's gap can inflate them. In 16 cells the electronic constant was a median 7% above that of a method in VASP, and the static one 11%.", "electronic_dielectric_constant": 3.98, "static_dielectric_constant": 8.05, "mean_born_charges_e": {"H": -0.44, "N": -2.42, "Si": 2.84}}, "run_times": ["r²SCAN+rVV10 relaxation, perturbation theory with a field and Allen–Feldman sums in our DFT code (122 atoms): 837 s on 16 vCPUs (AMD EPYC)."]}